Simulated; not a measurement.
{"material": "amorphous SiO₂/largely crystalline HfO₂ with an oxide layer of 50% Nb and 50% Tm", "family": "dipole layers between amorphous silica and largely crystalline hafnia", "design": {"dopant": "Tm", "codopant": "Nb", "share": 50}, "added_cations_1e14_per_cm2": {"Nb": 3.63, "Tm": 3.63}, "method": "Learned potentials made this structure. NEP89 quenched the two films, and PET-MAD relaxed them, and then, with every mass set to 25 u, melted the middle of the stack at 5000 K, held it at 3200 K for 4.5 ps, cooled it to 1400 K in 9 ps and then to 100 K, and relaxed it. r²SCAN in our DFT code at 500 eV (PAW, Γ point, dipole correction) then relaxed it for up to 12 steps, towards 0.12 eV/Å. Atoms tagged 0 stayed where the potentials put them, and those tagged 2 moved as one body. The undoped stacks' and crystalline oxides' values were calculated beforehand in our DFT code, with the same PAW files. A threshold shift is the vacuum step of a blank, which is the same stack with a layer of HfO₂, less this stack's. The learned potential is poor for open 4f shells, so it melted Lu in place of Tm, and only the DFT relaxation tells the two apart. There Tm is trivalent, with its 4f electrons held in the core, so their levels are left out of the gap.", "check_against_measurements": "This method missed its check: for six elements, differences between mean shifts were 0.32 V off, where 0.25 was allowed and predicting no change gives 0.44. That supports a large change's direction, and not its size. The other quantities are unchecked. No measured shift was compared for Nb. No measured shift was compared for Tm.", "limits": "There is no silicon channel, gate metal or fixed charge, and the layer was put at the interface by hand. The potentials have no explicit long-range electrostatics. PET-MAD's energies favour large dipoles more than r²SCAN's do, so it probably exaggerates differences between layers. The slab's free faces can set its gap. The melt's height is fixed by an assumed volume for each oxide, which the added thickness mostly repeats.", "note": "This is one small glass. Its step scatters from glass to glass by 0.6 to 1.2 V, depending on the layer, so only the mean of many is a prediction. A state's shares are as our DFT code divides it among the atoms, and another division would give other shares.", "caution": "Some of these results are doubtful; see the notes after them.", "zero_of_the_shifts": "The blank only adds HfO₂ to HfO₂, which should shift nothing, yet its vacuum step lies 0.26 ± 0.05 V from that of the stack with no layer, for an unknown cause. So the zero of these shifts is unsure by about that much, and those from the blank were mostly more negative than the measured ones. This layer's mean shift is negative from the blank and positive from the stack with no layer, so the calculation doesn't show which way it moves a threshold.", "threshold_shift_of_all_cells_V": {"mean": -0.153, "standard_error": 0.073, "cells": 128, "mean_from_the_stack_with_no_layer": 0.112}, "r2SCAN": {"vacuum_step_hafnia_less_silica_eV": -1.977, "slab_gap_eV": 3.141, "highest_filled_state_shares": {"O": 0.96, "Si": 0.03, "Hf": 0.0, "Tm": 0.01, "Nb": 0.0}, "lowest_empty_state_shares": {"O": 0.33, "Si": 0.0, "Hf": 0.02, "Tm": 0.01, "Nb": 0.64}, "threshold_shift_V": 1.181, "largest_force_left_eV_per_angstrom": 0.111, "dopants": {"Nb": {"effective_coordination_number": 4.8, "oxygen_bond_angstrom": 1.941, "share_of_its_oxygens_on_Si": 0.28, "share_of_its_oxygens_on_Hf": 0.44}, "Tm": {"effective_coordination_number": 5.37, "oxygen_bond_angstrom": 2.214, "share_of_its_oxygens_on_Si": 0.4, "share_of_its_oxygens_on_Hf": 0.5}}, "Si_O_Si_bridges": 42, "oxygens_on_one_Si": 12, "O_O_bonds": 0}, "structure_from_the_learned_potentials": {"cell_angstrom": [10.5, 10.5, 29.0], "elements": "O Si O O Si O O O Si O O O Si Si O O Si O O Si Si Si O O O O O O O Si Si O O Si O Si Si O Si O O O O O O O Si O O Si O Si O Si O Si O O O Si O O O Si O O Si Si O O O O O O Hf O O Hf O Hf O Hf O O Hf O O O O O O Hf O O Hf Hf O O Hf O Hf O O O O O O Hf Hf Hf O Hf O Hf Hf O Hf O O O O Hf O O O Hf Hf O O Hf O O O Hf O O Hf O O O Hf O O O Tm Nb O O Tm O O O O O Tm Nb O Nb O O O O Nb O O Tm O O", "tags": "111010011110011110000000011011011100110100001000111110100110100100001011222122221211212122112121111122112111112221121122112212211222121112221221111111111111111111111111", "positions_angstrom": [[10.481, 7.473, 12.025], [9.779, 8.964, 11.973], [5.952, 6.137, 9.121], [5.727, 4.44, 7.291], [2.994, 8.462, 10.805], [9.86, 3.636, 5.891], [4.069, 10.345, 7.63], [7.526, 7.827, 10.342], [2.134, 1.044, 10.8], [6.82, 3.717, 9.572], [4.602, 6.918, 14.53], [3.89, 1.062, 5.288], [5.192, 7.603, 6.076], [5.879, 0.654, 11.156], [0.816, 5.496, 10.387], [3.208, 5.762, 9.118], [1.676, 6.317, 9.258], [2.062, 2.992, 5.64], [9.553, 6.292, 6.049], [6.739, 4.906, 8.449], [4.602, 10.347, 6.085], [10.162, 10.208, 6.517], [0.714, 2.523, 7.828], [4.682, 3.587, 5.203], [3.867, 2.398, 7.546], [6.473, 6.988, 12.623], [2.169, 1.7, 12.294], [0.279, 1.008, 5.72], [9.003, 2.379, 9.274], [8.505, 8.647, 9.359], [3.622, 2.554, 5.926], [1.793, 7.8, 9.918], [4.99, 1.405, 12.26], [6.998, 8.277, 11.828], [6.201, 0.14, 6.252], [4.479, 6.776, 8.919], [0.516, 5.964, 11.93], [0.63, 1.295, 10.228], [4.22, 1.172, 8.572], [3.082, 1.629, 9.654], [7.399, 4.626, 5.315], [4.439, 8.884, 5.378], [8.222, 4.952, 7.762], [5.248, 6.187, 5.281], [5.444, 0.84, 9.562], [1.017, 6.368, 7.757], [5.783, 4.693, 5.699], [9.318, 7.638, 8.385], [8.113, 4.338, 14.366], [8.995, 3.826, 13.071], [2.649, 10.007, 10.89], [5.193, 8.076, 15.598], [0.151, 10.012, 12.78], [8.778, 4.847, 6.216], [6.032, 9.585, 11.597], [7.301, 9.563, 6.755], [8.658, 9.953, 5.976], [9.566, 2.518, 13.852], [1.84, 5.805, 12.872], [10.303, 7.266, 7.141], [7.351, 1.341, 11.009], [10.142, 0.188, 8.071], [4.367, 7.405, 7.446], [7.844, 2.727, 10.355], [7.586, 9.566, 8.358], [0.325, 8.695, 6.487], [10.347, 1.604, 8.839], [0.586, 2.57, 6.212], [8.258, 3.567, 11.683], [6.732, 8.081, 6.353], [9.539, 9.37, 10.391], [4.334, 7.971, 10.02], [8.715, 9.506, 21.782], [5.216, 6.783, 21.981], [1.716, 8.257, 23.367], [6.866, 10.448, 20.083], [3.458, 1.861, 23.791], [10.462, 0.42, 22.261], [5.209, 4.253, 21.785], [10.462, 5.669, 22.268], [1.616, 2.82, 17.939], [5.218, 8.256, 23.372], [0.05, 8.182, 19.984], [6.993, 2.339, 16.224], [6.964, 0.419, 22.268], [3.565, 8.239, 19.693], [6.961, 1.858, 23.796], [1.74, 0.218, 17.896], [10.466, 9.552, 23.734], [1.714, 6.782, 21.979], [10.438, 4.203, 16.083], [10.397, 1.451, 18.356], [1.712, 1.533, 21.975], [4.224, 4.794, 17.712], [8.71, 3.005, 23.372], [1.818, 9.397, 19.621], [3.246, 0.371, 20.072], [4.114, 7.885, 16.822], [3.366, 6.689, 18.291], [1.701, 8.03, 17.98], [1.71, 3.005, 23.368], [6.969, 9.552, 23.744], [9.018, 8.12, 17.877], [6.372, 9.001, 18.003], [3.465, 7.113, 23.791], [5.177, 3.923, 14.627], [3.346, 5.534, 20.131], [5.028, 4.338, 19.587], [7.227, 6.987, 17.829], [0.022, 6.878, 18.513], [10.462, 1.858, 23.792], [3.463, 5.67, 22.266], [8.714, 6.783, 21.98], [3.362, 1.641, 18.425], [1.66, 4.093, 19.682], [8.712, 1.536, 21.979], [8.858, 4.212, 19.584], [3.397, 3.043, 19.904], [3.468, 9.555, 23.743], [10.467, 7.11, 23.795], [8.9, 2.967, 17.922], [8.76, 9.33, 19.611], [5.221, 9.503, 21.786], [5.214, 1.532, 21.982], [6.966, 4.699, 20.03], [8.716, 8.256, 23.369], [6.963, 5.668, 22.269], [10.474, 5.458, 20.129], [2.502, 5.621, 15.534], [3.463, 0.419, 22.265], [6.953, 4.301, 23.746], [1.72, 9.504, 21.782], [4.402, 0.251, 17.45], [5.21, 3.007, 23.371], [5.445, 6.644, 18.897], [0.046, 0.188, 20.026], [5.615, 8.624, 19.851], [8.704, 4.255, 21.788], [6.967, 7.109, 23.797], [1.71, 4.254, 21.785], [3.031, 9.757, 16.243], [10.455, 4.301, 23.742], [3.458, 4.304, 23.743], [2.005, 8.339, 14.987], [6.596, 0.68, 17.897], [2.754, 7.046, 13.971], [5.452, 2.582, 18.421], [8.818, 5.674, 18.201], [6.502, 5.78, 14.292], [3.119, 7.978, 12.358], [8.718, 0.325, 18.215], [10.473, 2.88, 19.878], [7.426, 7.746, 19.962], [10.025, 4.98, 12.703], [0.732, 1.126, 13.862], [1.941, 3.98, 16.113], [2.569, 0.579, 14.896], [8.998, 2.998, 15.904], [10.084, 1.514, 16.12], [1.862, 3.137, 14.521], [4.798, 9.536, 15.115], [3.642, 2.733, 16.368], [5.48, 3.628, 16.466], [6.693, 7.497, 15.811], [8.31, 8.822, 12.652], [3.776, 2.065, 13.797], [6.612, 5.112, 16.689], [1.593, 5.456, 18.121]]}, "structure_after_r2SCAN": {"cell_angstrom": [10.5, 10.5, 29.0], "elements": "O Si O O Si O O O Si O O O Si Si O O Si O O Si Si Si O O O O O O O Si Si O O Si O Si Si O Si O O O O O O O Si O O Si O Si O Si O Si O O O Si O O O Si O O Si Si O O O O O O Hf O O Hf O Hf O Hf O O Hf O O O O O O Hf O O Hf Hf O O Hf O Hf O O O O O O Hf Hf Hf O Hf O Hf Hf O Hf O O O O Hf O O O Hf Hf O O Hf O O O Hf O O Hf O O O Hf O O O Tm Nb O O Tm O O O O O Tm Nb O Nb O O O O Nb O O Tm O O", "tags": "111010011110011110000000011011011100110100001000111110100110100100001011222122221211212122112121111122112111112221121122112212211222121112221221111111111111111111111111", "positions_angstrom": [[10.443, 7.431, 11.982], [9.754, 8.926, 11.946], [5.951, 6.133, 9.128], [5.727, 4.44, 7.291], [2.982, 8.505, 10.712], [9.86, 3.636, 5.891], [4.069, 10.345, 7.63], [7.537, 7.817, 10.285], [2.131, 1.076, 10.744], [6.769, 3.685, 9.53], [4.594, 6.979, 14.34], [3.89, 1.062, 5.288], [5.192, 7.603, 6.076], [5.908, 0.682, 11.104], [0.791, 5.453, 10.31], [3.223, 5.749, 9.122], [1.688, 6.289, 9.231], [2.062, 2.992, 5.64], [9.553, 6.292, 6.049], [6.739, 4.906, 8.449], [4.602, 10.347, 6.085], [10.162, 10.208, 6.517], [0.714, 2.523, 7.828], [4.682, 3.587, 5.203], [3.867, 2.398, 7.546], [6.385, 6.998, 12.44], [2.164, 1.674, 12.248], [0.279, 1.008, 5.72], [8.977, 2.362, 9.209], [8.519, 8.659, 9.334], [3.622, 2.554, 5.926], [1.78, 7.766, 9.905], [4.996, 1.427, 12.184], [6.981, 8.295, 11.735], [6.201, 0.14, 6.252], [4.479, 6.776, 8.919], [0.55, 5.954, 11.843], [0.617, 1.343, 10.229], [4.22, 1.172, 8.572], [3.116, 1.701, 9.659], [7.399, 4.626, 5.315], [4.439, 8.884, 5.378], [8.222, 4.952, 7.762], [5.248, 6.187, 5.281], [5.479, 0.866, 9.52], [1.017, 6.368, 7.757], [5.783, 4.693, 5.699], [9.318, 7.638, 8.385], [8.13, 4.39, 14.209], [9.014, 3.856, 12.927], [2.6, 10.036, 10.704], [5.204, 8.175, 15.345], [0.135, 9.961, 12.754], [8.778, 4.847, 6.216], [6.052, 9.618, 11.523], [7.301, 9.563, 6.755], [8.658, 9.953, 5.976], [9.496, 2.503, 13.679], [1.939, 5.861, 12.687], [10.303, 7.266, 7.141], [7.375, 1.39, 11.025], [10.142, 0.188, 8.071], [4.367, 7.405, 7.446], [7.838, 2.742, 10.287], [7.586, 9.566, 8.358], [0.325, 8.695, 6.487], [10.347, 1.604, 8.839], [0.586, 2.57, 6.212], [8.292, 3.688, 11.529], [6.732, 8.081, 6.353], [9.531, 9.382, 10.382], [4.336, 7.995, 9.984], [8.702, 9.609, 21.478], [5.202, 6.886, 21.677], [1.703, 8.36, 23.063], [6.846, 10.55, 19.782], [3.444, 1.964, 23.486], [10.449, 0.524, 21.956], [5.195, 4.356, 21.48], [10.449, 5.772, 21.963], [1.625, 2.888, 17.686], [5.204, 8.359, 23.067], [0.041, 8.267, 19.679], [6.971, 2.386, 15.953], [6.95, 0.522, 21.964], [3.542, 8.32, 19.398], [6.948, 1.962, 23.492], [1.735, 0.299, 17.662], [10.452, 9.655, 23.43], [1.7, 6.885, 21.675], [10.411, 4.272, 15.899], [10.382, 1.526, 18.102], [1.699, 1.636, 21.671], [4.162, 4.847, 17.426], [8.696, 3.108, 23.068], [1.81, 9.472, 19.347], [3.244, 0.448, 19.807], [4.155, 7.967, 16.59], [3.346, 6.75, 17.99], [1.705, 8.127, 17.676], [1.697, 3.108, 23.064], [6.955, 9.655, 23.44], [8.995, 8.192, 17.599], [6.397, 9.073, 17.713], [3.452, 7.216, 23.486], [5.172, 3.984, 14.383], [3.324, 5.626, 19.833], [5.017, 4.439, 19.297], [7.203, 7.055, 17.56], [0.006, 6.968, 18.202], [10.449, 1.961, 23.488], [3.45, 5.773, 21.962], [8.701, 6.886, 21.676], [3.373, 1.72, 18.174], [1.65, 4.179, 19.403], [8.699, 1.639, 21.674], [8.842, 4.311, 19.293], [3.395, 3.134, 19.635], [3.454, 9.658, 23.438], [10.453, 7.213, 23.491], [8.816, 3.008, 17.694], [8.741, 9.399, 19.316], [5.207, 9.606, 21.482], [5.2, 1.635, 21.678], [6.958, 4.807, 19.73], [8.703, 8.359, 23.064], [6.949, 5.771, 21.965], [10.462, 5.561, 19.829], [2.508, 5.702, 15.35], [3.449, 0.522, 21.961], [6.94, 4.404, 23.441], [1.706, 9.607, 21.477], [4.415, 0.298, 17.248], [5.196, 3.11, 23.066], [5.414, 6.714, 18.616], [0.027, 0.274, 19.754], [5.581, 8.723, 19.545], [8.691, 4.358, 21.483], [6.954, 7.212, 23.492], [1.697, 4.357, 21.481], [2.985, 9.774, 16.081], [10.442, 4.404, 23.437], [3.445, 4.407, 23.438], [1.938, 8.386, 14.86], [6.6, 0.758, 17.612], [2.745, 7.136, 13.825], [5.456, 2.671, 18.162], [8.812, 5.748, 17.898], [6.467, 5.809, 14.094], [3.114, 8.14, 12.286], [8.729, 0.375, 17.926], [10.461, 2.978, 19.596], [7.388, 7.828, 19.682], [10.149, 4.929, 12.67], [0.684, 1.123, 13.789], [1.933, 4.061, 15.921], [2.531, 0.634, 14.796], [8.978, 3.072, 15.693], [10.098, 1.585, 15.918], [1.807, 3.205, 14.349], [4.764, 9.623, 14.876], [3.661, 2.771, 16.111], [5.472, 3.67, 16.215], [6.697, 7.575, 15.548], [8.28, 8.776, 12.618], [3.757, 2.094, 13.692], [6.568, 5.18, 16.46], [1.562, 5.526, 17.835]]}, "notes_on_the_results": {"known_limit": "Where our DFT code holds a lanthanide's 4f shell in the core, it uses pslibrary's PAW files with an added f projector. That projector was set by agreement with VASP, so a repeat in VASP isn't wholly independent. "}, "run_times": ["melt and quench of 2 cells with the learned potential PET-MAD, 64 runs (168 atoms): 2,195 to 6,364 s each on 4 vCPUs (AMD EPYC, Intel Xeon).", "r²SCAN relaxation in our DFT code, 128 runs (168 atoms): 156 to 834 s each on 16 vCPUs (AMD EPYC, Intel Xeon).", "HSE06 single point in our DFT code, 4 runs (168 atoms): 662 to 961 s each on 16 vCPUs (AMD EPYC)."]}